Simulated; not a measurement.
{"formula": "Y3CuGeS7", "space_group": "P6_3", "property": "point defect", "of": {"defect": "S vacancy", "site": ["S", "6c", 0.0987, 0.577, 0.2593]}, "method": {"name": "DD-RSH-CAM supercell at one k-point, with the atoms held where r²SCAN left them after a search in PBEsol, and corrected for its size", "program": "VASP 6.6.1, with our DFT code for the band gap and the permittivities, and pydefect 0.10.1 for the correction", "known_error": "Seven anion vacancies' levels were 0.2 eV from measured ones on average."}, "notes": ["Only the nearest neighbours are listed, so longer bonds may be left out.", "The remaining notes are on the crystal's structure and ground state.", "r²SCAN puts Cu's and Ag's filled d levels too high, so such a compound's gap is typically 0.6 to 1.1 eV too narrow, and can close."], "caution": "Some of these results are doubtful; see the notes after them.", "structure": {"cell": {"a": 9.844, "c": 5.855}, "sites": [["Y", "6c", 0.1359, 0.3582, 0], ["Cu", "2a", 0, 0, 0.0673], ["Ge", "2b", "1/3", "2/3", 0.4185], ["S", "2b", "1/3", "2/3", 0.7929], ["S", "6c", 0.0987, 0.577, 0.2593], ["S", "6c", 0.1013, 0.2581, 0.5462]], "relaxed_in": "r²SCAN", "starting_structure": "a calculated one from the Materials Project"}, "values": {"host_band_gap_eV": 3.27, "stable_charges": [2, 0], "further_charges_may_be_stable": true, "transition_levels": [{"charges": "+2/0", "above_valence_band_eV": 1.17, "below_conduction_band_eV": 2.1}]}, "ground_state": {"method": "r²SCAN", "program": "our DFT code", "energy_above_hull_meV_per_atom": 0, "magnetic_order": "none"}, "notes_on_the_results": {"notes": ["Charges from +2 to 0 were calculated, in a supercell of 48 atoms whose images lie 9.8 Å apart. There, at one mean-value k-point, away from Γ, VASP relaxed eight defect structures with PBEsol, and then, with r²SCAN, the best at each charge that the defect held. A relaxation stops, often at its first step in the second functional, once it is predicted to gain under 4 meV more in the first or 8 meV in the second, and that gain is counted. One that runs out of steps may have up to 50 meV left. The size correction (after Kumagai and Oba) uses a static permittivity of 14.6 to 16.4 by axis. Of three sites it is on the one that is lowest at a charge of +2, by 0.63 and 0.89 eV in PBEsol. Its other charges were started only there, and on another site its levels may differ.", "VASP then ran DD-RSH-CAM on three of the defect's structures and on the perfect cell, with the atoms held. Those are the states that were stable in r²SCAN or might become so, and the hybrid hasn't tested any other charge. The valence-band top is the perfect cell's highest level, moved by r²SCAN's step from its k-point to the true top, and the gap of 3.3 eV is DD-RSH-CAM's by our DFT code. DD-RSH-CAM's share of exact exchange falls from 100% at short range to 14% at long range, which is the inverse of the crystal's electronic permittivity, and is half way between at 0.4 Å. In our tests DD-RSH-CAM gives Cu₂O its measured gap, but makes those of CuCl, CuBr and CuI 0.5 to 0.8 eV too wide.", "As the Fermi level rises through the gap, the defect's charge seems to go from +2 to 0. (+2/0) lies 1.17 eV above the valence-band top and 2.10 eV below the conduction-band bottom. It takes more than one electron at once (negative U), and there the charge +1 lies 0.40 eV higher. No negative state was found to be stable in the gap.", "Counting from the valence-band top, the study from r²SCAN's energies, in HSE06's gap of 2.9 eV, has (+2/0) at 0.78 eV. That puts (+2/0) 2.08 eV below HSE06's conduction-band bottom.", "At a charge of +2, one Ge atom nearby moves 1.1 Å away from the site, and then has 4 S at 2.17 to 2.39 Å. At a charge of 0, its nearest Ge (at first 2.22 Å away) moves about 0.45 Å inwards.", "No run was made at a negative charge, since the search stops where PBEsol shows no level of the defect's own for more electrons, so such a state isn't ruled out.", "The study in r²SCAN has these doubts, which the hybrid hasn't tested. A separate search, for the crystal's doping limits, found this defect lower, with a formation energy at the valence-band top of 6.09 eV at a charge of −2, though perhaps on another site. So a stable charge or a level may be missing or wrong here."]}, "run_times": {"this_property": ["Our DFT code, r²SCAN DFPT permittivity and Born charges with their ground state (24 atoms, 45 k-points, further k-points of its own for the field's response): 34 s on 16 vCPUs (AMD EPYC).", "Our DFT code, RPA@r²SCAN dielectric matrix at one q-point with its ground state (24 atoms, 2 k-points, 2,050 empty bands, 150 eV screening cutoff): 96 s on 16 vCPUs (AMD EPYC).", "Our DFT code, DD-RSH-CAM single point (24 atoms, 36 k-points): 6.7 min on 16 vCPUs (Intel Xeon).", "Our DFT code, DD-RSH-CAM's screened stand-in single point with band energies (24 atoms, 36 k-points, bands at 3 k-points): 5.8 min on 16 vCPUs (AMD EPYC).", "Our DFT code, r²SCAN single point (24 atoms, 36 k-points): 18 s on 4 vCPUs (AMD EPYC).", "Our DFT code, HSE06 single point with band energies (24 atoms, 36 k-points, bands at 3 k-points): 3.8 min on 16 vCPUs (AMD EPYC).", "Our DFT code, r²SCAN single point with band energies (24 atoms, 45 k-points, bands at 4 k-points): 28 s on 4 vCPUs (AMD EPYC).", "Our DFT code, r²SCAN DFPT Γ-point phonons, permittivity and Born charges with their ground state (24 atoms, 45 k-points, further k-points of its own for the field's response): 2.0 min on 16 vCPUs (AMD EPYC).", "pydefect, finite-size charge corrections, 10 runs: 2 to 3 s each on 4 vCPUs (AMD EPYC), summing to 24 s.", "Its runs, timed or not, include those on the perfect crystal, and the semilocal search for the defect's structures."]}}